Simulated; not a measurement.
{"formula": "SrMg2Au4", "space_group": "I4/mmm", "property": "plasma frequency and Fermi velocity", "method": {"name": "r²SCAN", "program": "The DFT code and BoltzTraP2 26.3.1", "known_error": "In our tests on 28 metals, its plasma frequencies missed the measured ones by 13% in the median and were mostly too high, most of all in the magnets Fe and FeSn, at 1.7 and 2.6 times the measured."}, "notes": ["BoltzTraP2 interpolated the bands from 2393 irreducible k-points. The sums over the Fermi surface are at 300 K, without spin–orbit coupling. The plasma frequency is Drude's, unscreened. All electrons are taken to have one mean free path λ, which isn't calculated. Correlations that make electrons heavier are left out."], "structure": {"cell": {"a": 7.126, "c": 5.651}, "sites": [["Sr", "2a", 0, 0, 0], ["Mg", "4d", 0, 0.5, 0.25], ["Au", "8h", 0.3029, 0.3029, 0]], "relaxed_in": "r²SCAN", "starting_structure": "a calculated one from the Alexandria database"}, "values": {"plasma_frequency_eV": 5.11, "rms_fermi_velocity_1e5_m_per_s": 9.29, "resistivity_times_mean_free_path_1e-16_ohm_m2": 18.8, "lowest_plasma_frequency_eV": 4.81, "highest_plasma_frequency_eV": 5.26, "resistivity_times_mean_free_path_along_best_axis_1e-16_ohm_m2": 17.7, "resistivity_times_mean_free_path_along_worst_axis_1e-16_ohm_m2": 21.4}, "ground_state": {"method": "r²SCAN", "program": "dft", "energy_above_hull_meV_per_atom": 22, "magnetic_order": "none"}, "notes_on_the_results": {"notes": ["The plasma frequency is 5.26 eV in the ab plane and 4.81 along c, with a root mean square of 5.11. On their own k-mesh, these sums have 0.24 states per eV and atom at the Fermi level.", "The resistivity times λ is 17.7 × 10⁻¹⁶ Ω m² in the ab plane and 21.4 along c, with a harmonic mean of 18.8."]}, "run_times": {"this_property": ["r²SCAN single point with band energies, 2 runs (7 atoms, 7×7×7 k-mesh): 17 s (bands at 59 k-points) and 26 s (bands at 150 k-points) on 4 vCPUs (AMD EPYC).", "r²SCAN single point with band energies, 8 runs (7 atoms, 7×7×7 k-mesh): from 7 s (bands at 349 k-points) to 18 s (bands at 936 k-points) on 16 vCPUs, summing to 99 s.", "BoltzTraP2, band interpolation and Boltzmann transport, 5 runs (7 atoms, 5 bands): from 12 s (150 irreducible k-points) to 47 s (2,393 irreducible k-points) on 4 vCPUs (Intel Xeon), summing to 1.7 min.", "Together these used 36 vCPU-minutes."]}}